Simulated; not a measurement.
{"title": "A matched pair for the selective deposition of Ru: Ru(EtCp)₂, with CF₃COOH as the inhibitor, on Ru(0001) and on SiOCH", "precursor": "Ru(EtCp)₂ [bis(ethylcyclopentadienyl)ruthenium]", "inhibitor": "CF₃COOH [trifluoroacetic acid]", "co-reactant": "H₂ [hydrogen]", "series": ["Selective deposition: Ru(EtCp)₂ [bis(ethylcyclopentadienyl)ruthenium], after each inhibitor, on two surfaces. The first is bare Ru(0001), and the second is methylated amorphous SiO₂ (a model of SiOCH), with 2.8 Si–CH₃ and 1.4 OH per nm²"], "method": "Plane-wave PAW DFT, on periodic slabs. Learned potentials quenched any glass and proposed the poses and paths, and r²SCAN+rVV10 refined the lowest, so it gives the structures, bond lengths and charges. The other functionals' energies are single points on those structures, with hybrids only where the slab has a gap. A lower pose or path may exist, and only a few sorts of first reaction were searched. On a layer those were up to three sorts at what is left of the surface, and one attack on the inhibitor.", "known_errors": "Such calculations failed our test of whether they predict a measured selectivity. A kinetic rule, which we fixed beforehand, turned their energies into a call of growth on one surface, on the other, or with no selectivity. It was right for 22 of 50 published cases (44%), where always saying “no selectivity” is right for 25. Of the 25 selective cases it got 6 and had 3 backwards, and it called 9 of the other 25 selective. Where all the functionals agreed it was right for 19 of 38. On 24 further cases it got 11, as does that same guess. This tests the slabs, the energies and that rule together, and says nothing of any one energy's accuracy. The simpler comparisons of rates that are given here weren't tested themselves, and neither they nor the methods' agreement should be read as a forecast of whether or where a film grows. Each surface is one small, ideal patch, which is taken to stay as it is. A rate is that of the most reactive site that was found, however scarce, so a face with few such sites can seem as reactive as one with many. Steps, grain boundaries, dirt, later reactions, the precursor's decomposition in the gas and the growth of nuclei are left out, so a ratio of first steps' rates isn't a film's selectivity. This method's transition states missed our check against measurements: r²SCAN+rVV10 put 18 of 19, mostly of small molecules on silicon and metals, lower against the gas than experiments do, and was off by 0.38 eV on average (76% of their mean size, or 3.7 decades in a rate at 250 °C), and rev-vdW-DF2 by 0.30 eV (59%). A second check judged r²SCAN+rVV10's mean errors by pass marks that we fixed beforehand. Its measurements are mostly of small molecules, and its desorptions mostly of weakly bound ones, near 200 K. The 55 free-energy barriers to desorption from metals were 22% off, mostly too high, which passes, but is no better than guessing one value for all (rev-vdW-DF2 was 30% off, mostly too low, and misses). Without Au and Ag r²SCAN+rVV10's error is 32%, which would miss. The 31 on bare oxides and graphite were 18% off, which passes (rev-vdW-DF2 was 29% off, and misses). The 20 prefactors of desorption were 1.5 decades off, mostly too high, which only just passes, but is no better than guessing one value for all. The 16 free-energy barriers to a first reaction on metals were 26% off, mostly too low, which misses (rev-vdW-DF2 was 26% off, mostly too low, and misses). The 14 free-energy barriers to a layer's decomposition on metals were 51% off, mostly too high, which misses, and is no better than guessing one value for all (rev-vdW-DF2 was 50% off, and misses). The worst was four times too high, in a perfect layer that left its fragments no free site, and 3 more layers gave no value. The 10 chances that a precursor reacts at a collision were 4.2 decades off, too high in 8, which misses, and is no better than guessing one value for all (rev-vdW-DF2 was 4.0 decades off, too high in 8, and misses). About half of those references are our estimates from the dose that saturates a face, whereas the calculation is for its best site. The 12 chances that H₂ or CH₄ reacts at a collision with a metal were 1.6 decades off, too high in 12, which passes (rev-vdW-DF2 was 1.0 decades off, too high in 10, and passes). The 43 full layers' densities were 27% off, which misses. On metals the outcome was right for 42 of 43 molecules that react on heating, and 18 of 27 that leave whole, which misses. Another 5 of its slowest cases hadn't ended. No rate was checked for a precursor of Mo, Ru or Hf, on a native oxide, or for any precursor on a layer. The SiOCH slab may not be in its lowest form. ", "definitions": "Energies are electronic ones, in eV, with no zero-point term. A binding energy, a top and a reaction energy count from the surface and the molecule apart, and are negative where they lie lower. A reaction's top is its highest saddle, or what stands in for one, and its products may lie higher still. Its barrier is that top above the whole molecule's bound state, as it's given. No barrier was searched between that state and the gas or a path's start, so the desorption barrier is taken as the binding's size. A reaction's values are those of the site where its path was followed, and its product may lie lower at another. A table of the fastest reaction's rates takes each method's own fastest at each temperature. But on a layer each reaction's way in from the gas was followed too, and gives the top where it's the harder step. A layer's loss counts from the intact layer, with any co-reactant apart. It's that of one of the better-held molecules, so a weaker one may go sooner, and the last ones later. A method that has no value for it is given r²SCAN+rVV10's in the fates. Those and the uptakes are a freshly dosed layer's, before any co-reactant. A star marks what is bound to the surface, and ·H a molecule or ligand that has taken up a hydrogen.", "rates": {"about": "Rates are by transition-state theory, from each named method's energies on r²SCAN+rVV10's structures, with a value for each temperature. The spread is the range of the methods' logarithms. rev-vdW-DF2 and optB88-vdW are close kin, so their agreement shows little. Gases are ideal, with their translation, rigid rotation, symmetry number and spin. Calculated vibrations are r²SCAN+rVV10's harmonic ones, of the whole molecule and of the surface's light atoms that it engages. A small imaginary one counts as real, and any under 50 cm⁻¹ is raised to that. Estimated vibrations come from a rule of ours, which turns a gas's rigid motions into soft vibrations and is fitted to calculated ones, so their prefactors are only typical ones. On 919 calculated states, most of them outside that fit, it misses the free energy's thermal part by 12% on average (about 13-fold in a rate at 280 °C), and by far more with bulky ligands, so it's shifted to match a like calculated state where there is one. For a bulky precursor that is bonded or reacting on an insulator's layer, that shift instead comes from fits of ours to how tightly its structure is held, made on about 4,000 calculated states. With each face left out in turn, they miss those states' thermal part by 5% on average (about threefold in a rate at 250 °C). They're less sure in the most crowded states, and at a top that is no saddle. On a conductor's layer the same fits are used, and are less sure, since they were made on insulators. They're corrected there by half of their mean miss on the clean face, for that precursor or else for others. Every site is taken to cover 0.2 nm², to match the calculated one, to ignore its neighbours and to trap each molecule that strikes it while it's empty. Desorption follows from that by detailed balance. “At once” marks a constant over kT/h, about 10¹³ s⁻¹, where this theory fails and no spread is given. A reaction's rate is how fast an unreacted site is converted for good, if that were its only reaction. A product can fall back until its by-product leaves, or until a further step uses it up, which is assumed to take a second. Only the time that a site spends unreacted is counted, so a rate can exceed that step's. A layer's group that leaves as a molecule counts as lost only once it's in the gas. An H atom that splits off an arriving molecule on a metal is assumed not to return. The rate includes the wait for a molecule, so it can't exceed the collisions, and methods that all reach that limit may still differ on the barrier. Tunnelling, other conformers and a weakly bound molecule's free gliding are left out, so the spread isn't the whole error. These are single steps on an ideal face, and not rates of growth.", "celsius": [150, 250, 350], "pressures_Pa": {"precursor": 10, "inhibitor": 100, "co-reactant": 100}}, "surfaces": {"Ru(0001)": {"is": "bare Ru(0001)", "work_function_eV": {"r²SCAN+rVV10": 5.15}}, "SiOCH": {"is": "methylated amorphous SiO₂ (a model of SiOCH), with 2.8 Si–CH₃ and 1.4 OH per nm²", "note": "This is one patch of 1.5 nm² of one glass, whose sites differ from each other and from other patches'. It has strained small rings, and hollows about 5 Å deep. Its methyls are all on top, where a real low-k film also has them inside, and often pores.", "slab's_band_edges_from_the_vacuum_eV": {"r²SCAN+rVV10": {"highest_filled": -7.73, "lowest_empty": -1.43}, "HSE06-D3(BJ)": {"highest_filled": -8.57, "lowest_empty": -1.24}}}}, "precursor_on_the_clean_surfaces": {"Ru(0001)": {"doubts": ["Some of these results are doubtful; see the notes after them."], "whole_molecule": {"held_by": "3 bonds between its Ru and the face's Ru and 5 bonds between its C and the face's Ru", "shortest_distances_Å": {"its Ru to the face's Ru": 2.56, "its C to the face's Ru": 2.14}, "its_most_stretched_bond": "Ru–C, by 114%", "bader_charge_of_the_bound_molecule_e": -0.38, "binding_energy_eV": {"r²SCAN+rVV10": -3.15, "rev-vdW-DF2": -2.7, "optB88-vdW": -2.62, "spread": "0.53 eV (17%)"}, "vibrations": "calculated", "desorption": {"log10_prefactor_per_second_at_250_C": 18.1, "log10_rate_constant_per_second": {"r²SCAN+rVV10": [-20.3, -13.0, -8.0], "rev-vdW-DF2": [-15.0, -8.6, -4.3], "optB88-vdW": [-14.0, -7.9, -3.7], "spread": [6.3, 5.1, 4.3]}}}, "fastest_reaction_by_r²SCAN+rVV10_at_250_C": {"equation": "Ru(EtCp)₂ → C₁₄H₁₇Ru* + H*, by C–H scission", "doubts": ["Its top is the highest structure on the lowest way through all that DFT's search calculated, and may be no true saddle.", "Some of these results are doubtful; see the notes after them."], "sort": "scission of one of its C–H bonds", "lengths_at_its_top_Å": {"C–H, parting": 1.44}, "bader_charge_of_the_gas's_atoms_at_its_end_e": -0.59, "reaction_energy_eV": {"r²SCAN+rVV10": -3.94, "rev-vdW-DF2": -3.44, "optB88-vdW": -3.31, "spread": "0.63 eV (16%)"}, "vibrations": "calculated", "log10_prefactor_per_second_at_250_C": 13.0, "notes_on_the_results": {"doubts": ["An approximate top stands in for its transition state, so its rate is rough.", "On its path the molecule comes near its periodic image, so the values include that contact."]}}, "other_reactions": [{"equation": "Ru(EtCp)₂ → Ru(EtCp)* + EtCp*", "no_result": "DFT followed it, but its top, its product or its rate was unsound, so its values are left out. As calculated it wasn't clearly faster than those that are given, though it might be."}], "notes_on_the_results": {"doubts": ["The bound molecule comes within 2.3 Å of its periodic image, so its energy includes that contact.", "The bound molecule has a bond far longer than in the gas (Ru–C, by 114%), so it's only loosely called whole. Its binding, and the barriers that count from it, are those of a molecule that has already opened or partly come apart."]}}, "SiOCH": {"cell": "1.45 nm², 109 atoms before the gas, 1×1 k-points and 540 eV", "whole_molecule": {"held_by": "no bond or hydrogen bond, going by distances", "shortest_distances_Å": {"its C to the face's H": 2.1}, "bader_charge_of_the_bound_molecule_e": 0.03, "binding_energy_eV": {"r²SCAN+rVV10": -0.84, "rev-vdW-DF2": -0.77, "optB88-vdW": -1.1, "HSE06-D3(BJ)": -0.97, "ωB97M-V": -0.9, "spread": "0.33 eV (39%)"}, "vibrations": "calculated", "desorption": {"log10_prefactor_per_second_at_250_C": 17.3, "log10_rate_constant_per_second": {"r²SCAN+rVV10": [8.6, 10.3, 11.4], "rev-vdW-DF2": [9.3, 10.9, 11.9], "optB88-vdW": [5.5, 7.8, 9.3], "HSE06-D3(BJ)": [7.0, 9.0, 10.3], "ωB97M-V": [7.8, 9.6, 10.8], "spread": [3.8, 3.1, 2.6]}}}, "fastest_reaction_by_r²SCAN+rVV10_at_250_C": {"equation": "O–H* + Ru(EtCp)₂ → O–Ru(EtCp)* + EtCpH", "doubts": ["Some of these results are doubtful; see the notes after them."], "sort": "exchange of its EtCp with the face's O–H", "lengths_at_its_top_Å": {"O–H, parting": 1.24, "H–C, forming": 1.35, "Ru–O, forming": 2.17}, "reaction_energy_with_the_by_product_in_the_gas_eV": {"r²SCAN+rVV10": 1.98, "rev-vdW-DF2": 1.89, "optB88-vdW": 1.57, "HSE06-D3(BJ)": 1.96, "ωB97M-V": 2.02, "spread": "0.45 eV (23%)"}, "desorption_barrier_of_the_by_product_eV": {"r²SCAN+rVV10": 1.73, "rev-vdW-DF2": 1.62, "optB88-vdW": 1.71, "HSE06-D3(BJ)": 1.57, "ωB97M-V": 1.57, "spread": "0.16 eV (9%)"}, "vibrations": "calculated", "log10_prefactor_per_second_at_250_C": 12.2, "notes_on_the_results": {"doubts": ["A stretch of its way has no located saddle, and a higher one may lie there."]}}}}, "inhibitor_on_the_clean_surfaces": {"Ru(0001)": {"whole_molecule": {"held_by": "1 bond between its C and the face's Ru and 2 bonds between its O and the face's Ru", "shortest_distances_Å": {"its C to the face's Ru": 2.12, "its O to the face's Ru": 2.05}, "its_most_stretched_bond": "C–O, by 13%", "bader_charge_of_the_bound_molecule_e": -0.82, "binding_energy_eV": {"r²SCAN+rVV10": -1.41, "rev-vdW-DF2": -1.08, "optB88-vdW": -1.12, "spread": "0.33 eV (23%)"}, "vibrations": "calculated", "desorption": {"log10_prefactor_per_second_at_250_C": 18.3, "log10_rate_constant_per_second": {"r²SCAN+rVV10": [2.0, 5.2, 7.3], "rev-vdW-DF2": [6.0, 8.3, 9.9], "optB88-vdW": [5.5, 7.9, 9.6], "spread": [4.0, 3.1, 2.6]}}}, "fastest_reaction_by_r²SCAN+rVV10_at_250_C": {"equation": "CF₃COOH → O₂CCF₃* + H*", "doubts": ["Some of these results are doubtful; see the notes after them."], "sort": "scission of its O–H bond", "lengths_at_its_top_Å": {"O–H, parting": 1.38}, "bader_charge_of_the_gas's_atoms_at_its_end_e": -0.95, "vibrations": "calculated", "log10_prefactor_per_second_at_250_C": 14.3, "notes_on_the_results": {"doubts": ["Its reaction energy is that of a lower form of the product, to which no way was calculated."]}}}, "SiOCH": {"cell": "1.45 nm², 109 atoms before the gas, 1×1 k-points and 570 eV", "whole_molecule": {"held_by": "1 hydrogen bond between its H and the face's O and 1 hydrogen bond between its O and the face's H", "shortest_distances_Å": {"its H to the face's O": 1.76, "its O to the face's H": 1.83}, "bader_charge_of_the_bound_molecule_e": -0.02, "binding_energy_eV": {"r²SCAN+rVV10": -0.83, "rev-vdW-DF2": -0.76, "optB88-vdW": -0.88, "HSE06-D3(BJ)": -0.8, "ωB97M-V": -0.79, "spread": "0.12 eV (14%)"}, "vibrations": "calculated", "desorption": {"log10_prefactor_per_second_at_250_C": 17.5, "log10_rate_constant_per_second": {"r²SCAN+rVV10": [8.8, 10.4, 11.6], "rev-vdW-DF2": [9.6, 11.2, 12.2], "optB88-vdW": [8.2, 10.0, 11.2], "HSE06-D3(BJ)": [9.1, 10.7, 11.8], "ωB97M-V": [9.3, 10.9, 11.9], "spread": [1.4, 1.2, 1.0]}}}, "fastest_reaction_by_r²SCAN+rVV10_at_250_C": {"equation": "OH* + CF₃COOH → O₂CCF₃* + H₂O", "sort": "condensation of its O–H with the face's O–H group", "lengths_at_its_top_Å": {"O–H, parting": 1.94, "Si–O, parting": 2.3, "H–O, forming": 0.97, "Si–O, forming": 1.71}, "reaction_energy_with_the_by_product_in_the_gas_eV": {"r²SCAN+rVV10": -0.03, "rev-vdW-DF2": 0.03, "optB88-vdW": -0.07, "HSE06-D3(BJ)": -0.01, "ωB97M-V": -0.07, "spread": "0.10 eV"}, "desorption_barrier_of_the_by_product_eV": {"r²SCAN+rVV10": 0.4, "rev-vdW-DF2": 0.33, "optB88-vdW": 0.41, "HSE06-D3(BJ)": 0.32, "ωB97M-V": 0.37, "spread": "0.09 eV (22%)"}, "vibrations": "calculated", "log10_prefactor_per_second_at_250_C": 12.2}, "other_reactions": [{"equation": "CF₃COOH → O₂CCF₃* + H*, opening one of the face's Si–O bonds", "notes_on_the_results": {"doubts": ["At 250 °C its product mostly falls back."]}}, {"equation": "CF₃COOH → C₂HO₂F₃(CH₃)*, with what it took from the face in brackets"}]}}, "inhibitor_layers": {"Ru(0001)": {"form": "a layer of C₂O₂F₃ from CF₃COOH, held by O–Ru bonds (CF₃COOH → C₂O₂F₃* + ½ H₂)", "molecules_in_the_cell": 10, "molecules_per_nm2": 6.3, "height_Å": 4.9, "bonds_to_the_face": {"O–Ru": {"for_each_molecule": 2.0, "mean_Å": 2.09}}, "share_of_the_face_hidden_from_above": 0.99, "widest_opening_from_above_Å": 0.3, "widest_opening_with_one_missing_Å": 2.1, "energy_of_adding_the_first_eV": {"r²SCAN+rVV10": -1.59, "rev-vdW-DF2": -1.36, "optB88-vdW": -1.47, "spread": "0.23 eV (14%)"}, "loss_by_heat": {"equation": "C₂F₃O₂* → C₂F₃O* + O*", "doubts": ["An acid's layer on a metal may also decompose by C–F scission, which wasn't searched, and so may go far sooner than this.", "Some of these results are doubtful; see the notes after them."], "reaction_energy_eV": {"r²SCAN+rVV10": 0.89, "rev-vdW-DF2": 0.87, "optB88-vdW": 0.9, "spread": "0.03 eV (3%)"}, "vibrations": "calculated and estimated", "log10_rate_of_crossing_its_top_per_molecule_per_second": {"r²SCAN+rVV10": [-2.6, 0.4, 2.5], "rev-vdW-DF2": [-1.4, 1.4, 3.3], "optB88-vdW": [-2.1, 0.8, 2.8], "spread": [1.2, 1.0, 0.8]}, "notes_on_the_results": {"doubts": ["By r²SCAN+rVV10 at 250 °C its product mostly falls back, so its rate of crossing is an upper limit on its decomposing by this path.", "In C₂F₃O₂* → C₂F₃O* + O* nothing was followed to the gas. Its products lie where the path ended, which may be far above their lowest places. So the molecule may decompose nearly as fast as it crosses that top.", "The layer is crowded, in that its weakest molecule gains 0.7 eV less than a lone one in r²SCAN+rVV10. Any one molecule's loss can relieve that, so a fast loss may only thin the layer."]}}}, "SiOCH": {"form": "a layer of C₂O₂F₃ from CF₃COOH, held by O–Si bonds, in place of some of the face's OH (CF₃COOH + OH* → C₂O₂F₃* + H₂O)", "doubts": ["Some of these results are doubtful; see the notes after them."], "molecules_in_the_cell": 1, "molecules_per_nm2": 0.7, "height_Å": 2.3, "bonds_to_the_face": {"O–Si": {"for_each_molecule": 1.0, "mean_Å": 1.68}}, "share_of_the_face_hidden_from_above": 0.14, "widest_opening_from_above_Å": 12.0, "face's_protons_left_in_the_cell": {"O–H": 1}, "energy_of_adding_the_first_eV": {"r²SCAN+rVV10": -0.03, "rev-vdW-DF2": 0.03, "optB88-vdW": -0.07, "HSE06-D3(BJ)": -0.01, "ωB97M-V": -0.07, "spread": "0.10 eV"}, "loss_by_H₂": {"equation": "C₂F₃O₂* + H₂ → CF₃COOH + H*", "reaction_energy_with_the_by_product_in_the_gas_eV": {"r²SCAN+rVV10": 1.11, "rev-vdW-DF2": 0.95, "optB88-vdW": 1.11, "HSE06-D3(BJ)": 0.96, "ωB97M-V": 1.09, "spread": "0.16 eV (14%)"}, "vibrations": "calculated", "log10_rate_per_molecule_per_second": {"r²SCAN+rVV10": [-18.4, -14.3, -11.5], "rev-vdW-DF2": [-17.7, -13.7, -11.0], "optB88-vdW": [-18.4, -14.3, -11.5], "HSE06-D3(BJ)": [-18.4, -14.3, -11.6], "ωB97M-V": [-20.7, -16.2, -13.1], "spread": [3.0, 2.5, 2.1]}}, "notes_on_the_results": {"doubts": ["By r²SCAN+rVV10 this form wouldn't be taken up in 100 s at 100 Pa and then stay for a second, between 100 and 300 °C, so the layer may not form.", "The layer that we call full hides 14% of the face, not counting the face's own groups, and has an opening 12.0 Å wide. Molecules in another form might fill that."]}}}, "precursor_on_a_full_layer": {"Ru(0001)": {"note": "These take the layer as given, though r²SCAN+rVV10 doesn't show it to stay at 250 or 350 °C.", "cell": "1.57 nm², with 170 atoms in the slab and its layer, 2×2 k-points and a cutoff of 570 eV", "not_searched": ["The clean face's reaction Ru(EtCp)₂ → Ru(EtCp)* + EtCp* wasn't searched here."], "whole_molecule": {"held_by": "no bond or hydrogen bond, going by distances", "shortest_distances_Å": {"its H to an inhibitor's F": 2.36}, "height_of_its_Ru_above_the_undisturbed_layer's_highest_heavy_atom_Å": 3.6, "bader_charge_of_the_bound_molecule_e": 0.37, "binding_energy_eV": {"r²SCAN+rVV10": -0.85, "rev-vdW-DF2": -0.73, "optB88-vdW": -1.08, "spread": "0.35 eV (41%)"}, "vibrations": "estimated", "desorption": {"log10_prefactor_per_second_at_250_C": 18.2, "log10_rate_constant_per_second": {"r²SCAN+rVV10": [9.5, 11.2, 12.3], "rev-vdW-DF2": [10.9, 12.3, "at once"], "optB88-vdW": [6.7, 8.9, 10.4], "spread": [4.2, 3.4, null]}}}}, "SiOCH": "It wasn't calculated, since this layer isn't shown to stay at any of these temperatures, by any of the methods."}, "precursor_on_a_layer_with_one_molecule_missing": {"Ru(0001)": {"note": "These take the layer as given, though r²SCAN+rVV10 doesn't show it to stay at 250 or 350 °C.", "cell": "1.57 nm², with 163 atoms in the slab and its layer, 2×2 k-points and a cutoff of 570 eV", "doubts": ["Some of these results are doubtful; see the notes after them."], "not_searched": ["The clean face's reaction Ru(EtCp)₂ → Ru(EtCp)* + EtCp* wasn't searched here."], "whole_molecule": {"held_by": "no bond or hydrogen bond, going by distances", "shortest_distances_Å": {"its H to an inhibitor's F": 2.4}, "height_of_its_Ru_above_the_undisturbed_layer's_highest_heavy_atom_Å": 3.2, "bader_charge_of_the_bound_molecule_e": 0.37, "binding_energy_eV": {"r²SCAN+rVV10": -0.94, "rev-vdW-DF2": -0.84, "optB88-vdW": -1.2, "spread": "0.36 eV (38%)"}, "vibrations": "estimated", "desorption": {"log10_prefactor_per_second_at_250_C": 18.2, "log10_rate_constant_per_second": {"r²SCAN+rVV10": [8.3, 10.2, 11.5], "rev-vdW-DF2": [9.5, 11.2, 12.3], "optB88-vdW": [5.3, 7.8, 9.4], "spread": [4.2, 3.4, 2.9]}}}, "fastest_reaction_by_r²SCAN+rVV10_at_250_C": {"equation": "Ru(EtCp)₂ → C₁₄H₁₇Ru* + H*, by C–H scission", "doubts": ["Some of these results are doubtful; see the notes after them."], "sort": "scission of one of its C–H bonds", "lengths_at_its_top_Å": {"C–H, parting": 1.73}, "reaction_energy_eV": {"r²SCAN+rVV10": 0.16, "rev-vdW-DF2": 0.79, "optB88-vdW": 0.45, "spread": "0.63 eV (394%)"}, "vibrations": "estimated", "log10_prefactor_per_second_at_250_C": 12.2, "notes_on_the_results": {"doubts": ["By r²SCAN+rVV10 at 250 °C its H could return within a second, so its rate holds only if that H is carried off.", "The search moved inhibitors by up to 2.4 Å across the face, and the energies include that. No barrier to those moves was calculated, so the layer may block more than this shows."]}}, "notes_on_the_results": {"doubts": ["The search moved inhibitors by up to 2.1 Å across the face, and the energies include that. No barrier to those moves was calculated, so the layer may block more than this shows."]}}, "SiOCH": "It wasn't calculated, since this layer isn't shown to stay at any of these temperatures, by any of the methods."}, "comparison": {"about": "These are calculated steps on ideal slabs, and no forecast of whether or where a film grows, even where the methods agree. A rule that we built on such steps called 22 of 50 published cases of selective deposition rightly (44%), where always saying “no selectivity” gets 25. What follows comes from the same states as the rates above. The precursor's uptake is how often an empty site gains it for at least a second. Where the bound molecule stays that long, every collision is assumed to count, less any that a calculated saddle before that state turns back. Otherwise it's the collisions times the chance of its likeliest reaction that leaves its central atom there. It has a range where a product can fall back or carry that atom off, or where the whole molecule, if it ignored its neighbours, would fill most sites but leaves within a second, as the further step that uses that state up takes a second or no time. Where r²SCAN+rVV10 has a by-product leave within that second, its calculated exit is the further step, and gives no range. By our own criterion the inhibitor stays where a lone molecule takes the layer's form within 100 s at 100 Pa, and then can't return to the gas within a second. A form that loses an H to a metal, or an acidic one to a bare metallic nitride's N or a metal's adsorbed O (whose hop to the metal is assumed), stays instead unless it's over 0.2 eV uphill in free energy, with that H adsorbed or gone as H₂ at 0.1 Pa, and always where we lack the H's energy. The layer is then taken to be complete, unless heat removes one of its molecules, or takes one over the top of a scission on a metal (other than a β hydrogen's), within a second, which may only thin it, and the precursor then has no rate. Nor has it where a form that wouldn't last crosses such a top, or loses one of two fragments other than H, sooner than it returns to the gas. Otherwise, where no form stays the surface is taken to be clean, though a few molecules may still break there, and where only another form does, whose layer wasn't calculated, the precursor has no rate. A layer is full by our own cut-off on what a further molecule gains, and a missing molecule's site is as it was before the inhibitor came. Further bonds, cross-links and reactions of a molecule's leftover ligands are left out, and only a few sorts of loss were searched. A form that has given off a by-product is assumed not to return, though on a hydroxylated oxide it might, by taking a neighbouring OH's proton.", "the_inhibitor's_fate": {"Ru(0001)": {"note": "These leave out a possible way of decomposing, which wasn't searched.", "r²SCAN+rVV10": ["stays", "thins or decomposes", "thins or decomposes"], "rev-vdW-DF2": ["stays but may not fill its layer", "thins or decomposes", "thins or decomposes"], "optB88-vdW": ["stays", "thins or decomposes", "thins or decomposes"]}, "SiOCH": {"r²SCAN+rVV10": ["reacts too slowly to stay", "reacts too slowly to stay", "reacts too slowly to stay"], "rev-vdW-DF2": ["reacts too slowly to stay", "reacts too slowly to stay", "reacts too slowly to stay"], "optB88-vdW": ["reacts too slowly to stay", "reacts too slowly to stay", "reacts too slowly to stay"], "HSE06-D3(BJ)": ["reacts too slowly to stay", "reacts too slowly to stay", "reacts too slowly to stay"], "ωB97M-V": ["reacts too slowly to stay", "reacts too slowly to stay", "reacts too slowly to stay"]}}, "log10_of_the_precursor's_uptake_on_Ru(0001)_over_that_on_SiOCH": {"without the inhibitor": {"r²SCAN+rVV10": ["18.8 to 22.8", 18.6, 15.6], "rev-vdW-DF2": ["19.1 to 22.0", 17.8, 15.0], "optB88-vdW": ["14.4 to 18.1", 14.7, 12.4], "spread": [4.7, 3.9, 3.2]}}, "at_250_C": {"the inhibitor": "By r²SCAN+rVV10, on Ru(0001) the inhibitor thins or decomposes, and on SiOCH it reacts too slowly to stay. On Ru(0001) heat breaks up a better-held molecule of the layer in very roughly 10^0 s (C₂F₃O₂* → C₂F₃O* + O*, +0.9 eV), though its fragments may rejoin. What that leaves can differ from the calculated gap. On SiOCH the inhibitor would react in about 10^2.8 s, so a longer dose or a slightly lower barrier would leave some of it.", "without the inhibitor": "By r²SCAN+rVV10, on Ru(0001) the precursor binds by 3.2 eV and stays, and is assumed to be taken up at every collision, which is an upper limit, as any barrier on its way in is left out. On Ru(0001) its bound state already has a bond far longer than in the gas, and so is partly reacted. On SiOCH the precursor is taken up by reacting (O–H* + Ru(EtCp)₂ → O–Ru(EtCp)* + EtCpH), at under 10^-10 s⁻¹. On SiOCH part of that reaction's way has no calculated top, so the rate may be too high. Its calculated uptake is at least tenfold faster on Ru(0001) by all 3 methods."}}, "run_times": {"about": "Measured hours of all the calculations that this pair draws on, most of which other records share. A card is a GPU.", "programs": ["dft", "dft", "PET-MAD-S 1.6.0", "dft-python", "simple-dftd3 1.7"], "r²SCAN+rVV10": {"core_hours": 2125.87, "card_hours": 0.3}, "rev-vdW-DF2": {"core_hours": 279.01}, "optB88-vdW": {"core_hours": 289.85}, "HSE06-D3(BJ)": {"core_hours": 6.7, "card_hours": 0.11}, "ωB97M-V": {"core_hours": 12.04, "card_hours": 0.25}, "searches, and other runs": {"core_hours": 734.87, "card_hours": 0.21}}}